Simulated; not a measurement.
{"material": "amorphous Zr₅₂Ge₄₈ oxide", "family": "optical oxide films and glasses", "design": {"base": "Zr", "second": "Ge", "second_percent": 48, "third": null, "third_percent": 0, "fourth": null, "fourth_percent": 0}, "nominal_atomic_percent": {"Ge": 16.0, "O": 66.67, "Zr": 17.33}, "method": "One cell of this glass, which learned potentials quenched from the melt and DFT then relaxed. One cell's values scatter about the glass's. Springs kept the hot anions from pairing. So fast a quench leaves more disorder than a real glass has, and the composition may really crystallise or unmix. VASP then calculated the cells in r²SCAN+rVV10 at one k-point, without spin. A cell counts as relaxed if no force is over 0.15 eV/Å. A learned potential proposes how the ions follow a strain or a field, and directions in which it slides are pinned. That can leave one cell's modulus a fifth too high. The moduli are Voigt's averages, an upper bound. Neighbours are counted within 1.32 times the cation's usual distance to its three nearest anions, and their means are over the cations. The mean bond length averages each kind of bond's median. The formation energy is from the elements' crystals and molecules, whose runs had their own cutoff and k-meshes, with no correction. The electrons' responses are plain r²SCAN's. The spectrum is of independent electrons on a finer mesh, with the empty bands raised by HSE06's shift. Tauc's line is fitted where α is 30,000 to 200,000 per cm, and no gap is given where it ends well below the cells' lowest transitions. The index is at 633 nm, from ε∞ in a finite field, with that spectrum's dispersion.", "check_against_measurements": {"summary": "Against measurements on dense films and bulk glasses of oxides and oxynitrides, this method's mean error, and its root-mean-square error in a change, were: density 1% low and 5% (45 cases); Young's modulus 18% low and 21% (29 cases); index 1% high and 3% (34 cases); dielectric constant κ 3% low and 37% (76 cases); Tauc gap 13% low and 23% (31 cases, and 1 with no value). Over amorphous materials of all sorts, they were 1% high and 2% for 50 bond lengths, and 1% high and 13% for 53 coordination numbers. No formation energy or thermal conductivity was compared.", "properties": {"density": {"bar": "met", "least_change_taken_as_resolved": "12%"}, "Young's modulus": {"bar": "missed, with an error in a change of 21% (23% among films), against a bar of 11% and 64% for predicting no change", "least_change_taken_as_resolved": "26%"}, "refractive index": {"bar": "missed, with an error in a change of 4.1% among films, against a bar of 3.5% and 19% for predicting no change", "least_change_taken_as_resolved": "7%"}, "dielectric constant κ": {"bar": "missed, with an error in a change of 37% (45% among films), against a bar of 15% and 90% for predicting no change", "least_change_taken_as_resolved": "57%"}, "Tauc gap": {"bar": "missed, with an error in a change of 23%, against a bar of 9% and 39% for predicting no change", "least_change_taken_as_resolved": "26%"}, "mean bond length": {"bar": "missed, with an error in a change of 2.7% among films, against a bar of 2% and 22% for predicting no change", "least_change_taken_as_resolved": "4%"}, "mean coordination number": {"bar": "missed, with an error in a change of 13% (15% among films), against a bar of 10% and 69% for predicting no change", "least_change_taken_as_resolved": "17%"}}}, "known_limit": "In the comparison with measurements, five of nine films with much La or Zr had a calculated κ of 1.6 to 1.8 times the measured one, though two of LaLuO₃ had a third too little. So a rise in κ that comes from adding either may not be real.", "atoms_in_the_cell": {"Ge": 16, "O": 66, "Zr": 17}, "density_g_per_cm3": 4.694, "youngs_modulus_gpa": 97.723, "mean_coordination": 5.333, "mean_bond_length_angstrom": 1.982, "formation_energy_ev_per_atom": -2.708, "static_dielectric_constant": 12.166, "refractive_index": 1.933, "tauc_gap_ev": 5.446, "bulk_modulus_gpa": 86.811, "shear_modulus_gpa": 37.231, "electronic_dielectric_constant": 3.633, "hse06_gap_between_levels_at_gamma_ev": 5.12, "failures": [], "structure_from_the_learned_potential": {"cubic_cell_side_angstrom": 11.022, "positions_angstrom": {"Ge": [[6.527, 8.287, 7.614], [5.631, 4.074, 0.656], [7.268, 1.609, 6.41], [8.767, 6.429, 2.841], [7.819, 10.917, 8.91], [1.372, 1.968, 10.186], [10.984, 10.687, 8.262], [1.58, 2.496, 7.181], [3.84, 7.112, 3.233], [10.107, 7.055, 5.846], [1.03, 11.019, 5.641], [3.409, 3.302, 2.632], [7.693, 2.336, 2.422], [9.46, 1.366, 0.119], [8.663, 5.947, 8.524], [4.758, 9.599, 10.871]], "O": [[1.188, 10.084, 7.069], [5.132, 7.932, 10.194], [8.92, 2.72, 1.193], [3.08, 1.485, 7.653], [0.259, 2.148, 0.511], [6.583, 9.276, 0.506], [9.505, 7.335, 4.177], [4.444, 10.192, 1.463], [3.989, 4.236, 1.26], [10.9, 1.882, 3.053], [8.373, 2.572, 3.983], [6.14, 2.547, 5.45], [1.472, 7.134, 10.07], [8.924, 6.191, 6.804], [7.298, 8.452, 6.041], [7.257, 9.236, 8.923], [5.698, 3.155, 10.2], [7.177, 0.721, 2.232], [2.675, 3.756, 6.322], [9.804, 5.522, 1.72], [1.835, 3.936, 2.994], [7.827, 5.281, 3.724], [7.306, 0.064, 5.6], [10.712, 4.294, 4.046], [6.737, 1.059, 8.045], [10.073, 8.737, 6.245], [9.202, 10.862, 7.833], [0.169, 3.592, 6.451], [8.023, 7.592, 1.725], [10.261, 5.169, 9.011], [1.56, 10.273, 4.135], [10.917, 8.044, 0.863], [5.308, 6.244, 3.54], [7.848, 4.36, 8.524], [5.775, 5.278, 6.344], [4.21, 5.528, 9.305], [4.386, 0.286, 4.902], [5.03, 8.922, 6.99], [7.01, 9.384, 3.699], [8.751, 2.524, 6.558], [0.933, 0.303, 9.754], [5.065, 10.897, 9.755], [3.06, 2.016, 10.514], [6.347, 5.61, 0.306], [0.121, 1.355, 7.423], [0.888, 4.778, 0.511], [1.602, 10.394, 1.599], [4.252, 3.592, 4.168], [9.607, 2.072, 9.567], [9.829, 10.925, 1.054], [6.337, 3.431, 2.171], [0.613, 6.323, 5.977], [7.965, 0.413, 10.562], [5.017, 2.966, 7.632], [1.103, 3.146, 8.87], [2.609, 6.332, 4.158], [8.861, 6.928, 10.018], [3.494, 7.129, 1.527], [3.308, 1.592, 2.541], [10.802, 9.248, 9.268], [10.353, 0.287, 5.032], [9.495, 9.742, 3.194], [4.111, 8.791, 3.853], [6.818, 6.75, 8.493], [3.047, 9.043, 10.485], [1.77, 1.614, 5.449]], "Zr": [[3.379, 6.86, 10.566], [7.844, 9.91, 1.923], [9.927, 3.325, 8.16], [4.11, 2.219, 5.842], [5.546, 9.619, 5.122], [5.719, 4.747, 8.274], [1.514, 4.906, 4.978], [8.762, 9.654, 5.091], [6.096, 4.725, 4.5], [3.286, 10.677, 2.902], [10.157, 2.51, 4.902], [11.02, 3.789, 1.968], [7.047, 7.408, 10.852], [1.034, 9.252, 10.819], [10.824, 6.312, 10.883], [4.535, 1.686, 9.221], [0.032, 10.939, 2.758]]}}, "structure_relaxed_by_dft": {"cubic_cell_side_angstrom": 11.006, "positions_angstrom": {"Ge": [[6.505, 8.27, 7.608], [5.631, 4.068, 0.651], [7.249, 1.628, 6.393], [8.765, 6.416, 2.829], [7.791, 10.91, 8.897], [1.379, 1.967, 10.183], [10.944, 10.673, 8.259], [1.577, 2.499, 7.177], [3.836, 7.105, 3.21], [10.1, 7.044, 5.836], [1.029, 10.994, 5.644], [3.406, 3.306, 2.617], [7.669, 2.318, 2.44], [9.445, 1.364, 0.125], [8.662, 5.949, 8.515], [4.758, 9.584, 10.837]], "O": [[1.184, 10.062, 7.081], [5.129, 7.913, 10.155], [8.896, 2.715, 1.207], [3.07, 1.485, 7.643], [0.257, 2.136, 0.524], [6.575, 9.258, 0.504], [9.516, 7.311, 4.164], [4.438, 10.184, 1.445], [3.985, 4.243, 1.246], [10.876, 1.875, 3.055], [8.354, 2.553, 4.001], [6.119, 2.561, 5.425], [1.454, 7.145, 10.043], [8.922, 6.162, 6.789], [7.286, 8.44, 6.039], [7.252, 9.216, 8.91], [5.705, 3.144, 10.179], [7.153, 0.703, 2.238], [2.673, 3.76, 6.32], [9.782, 5.499, 1.699], [1.826, 3.921, 2.991], [7.824, 5.261, 3.708], [7.277, 0.075, 5.591], [10.69, 4.297, 4.049], [6.711, 1.075, 8.03], [10.061, 8.725, 6.249], [9.163, 10.851, 7.795], [0.167, 3.598, 6.448], [8.014, 7.588, 1.725], [10.263, 5.169, 9.006], [1.557, 10.251, 4.132], [10.901, 8.03, 0.883], [5.306, 6.239, 3.529], [7.855, 4.35, 8.525], [5.793, 5.28, 6.341], [4.212, 5.5, 9.288], [4.37, 0.297, 4.892], [5.007, 8.905, 6.976], [7.005, 9.364, 3.708], [8.738, 2.535, 6.553], [0.932, 0.302, 9.738], [5.095, 10.876, 9.721], [3.072, 2.004, 10.509], [6.363, 5.594, 0.291], [0.111, 1.356, 7.406], [0.907, 4.755, 0.509], [1.595, 10.373, 1.593], [4.233, 3.604, 4.162], [9.604, 2.062, 9.55], [9.804, 10.902, 1.065], [6.313, 3.418, 2.182], [0.631, 6.325, 5.984], [7.946, 0.43, 10.549], [5.017, 2.958, 7.613], [1.108, 3.148, 8.865], [2.603, 6.33, 4.139], [8.863, 6.93, 10.009], [3.483, 7.117, 1.504], [3.305, 1.595, 2.521], [10.719, 9.248, 9.286], [10.333, 0.284, 5.03], [9.486, 9.713, 3.212], [4.104, 8.783, 3.836], [6.822, 6.735, 8.492], [3.044, 9.033, 10.451], [1.751, 1.62, 5.435]], "Zr": [[3.372, 6.851, 10.524], [7.844, 9.877, 1.928], [9.91, 3.333, 8.154], [4.093, 2.219, 5.82], [5.533, 9.614, 5.114], [5.728, 4.73, 8.264], [1.521, 4.906, 4.973], [8.745, 9.654, 5.11], [6.095, 4.717, 4.492], [3.278, 10.663, 2.884], [10.149, 2.508, 4.905], [11.003, 3.781, 1.968], [7.045, 7.4, 10.825], [1.025, 9.24, 10.806], [10.82, 6.295, 10.872], [4.538, 1.68, 9.202], [0.024, 10.914, 2.765]]}}, "run_times": ["melt and quench on the learned potential PET-MAD-S 1.6 (with VASP's single points, to correct its pressure), 6 runs (99 to 102 atoms): 4,159 to 13,080 s each on 4 vCPUs (AMD EPYC, Intel Xeon).", "r²SCAN+rVV10 relaxation in VASP, 6 runs (99 to 102 atoms): 608 to 2,690 s each on 16 vCPUs (AMD EPYC).", "r²SCAN response to a field in VASP, 4 runs (99 to 102 atoms): 1,537 to 2,656 s each on 16 vCPUs (AMD EPYC, Intel Xeon).", "r²SCAN+rVV10 force constants in VASP, 4 runs (99 to 102 atoms): 868 to 1,344 s each on 16 vCPUs (AMD EPYC, Intel Xeon).", "r²SCAN+rVV10 elastic constants in VASP, 5 runs (99 to 102 atoms): 1,172 to 6,658 s each on 16 vCPUs (AMD EPYC).", "HSE06 levels in VASP, 4 runs (99 to 102 atoms): 183 to 361 s each on 16 vCPUs (AMD EPYC, Intel Xeon).", "r²SCAN optical spectrum in VASP, 4 runs (99 to 102 atoms): 819 to 1,530 s each on 16 vCPUs (AMD EPYC).", "r²SCAN+rVV10 elastic constants in VASP, with no result: 1,915 s on 16 vCPUs (AMD EPYC)."]}